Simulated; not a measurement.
{"formula": "K2ScPuO4", "space_group": "P2/m", "property": "refractive index and optical absorption", "method": {"name": "r²SCAN by independent particles, moved to HSE06's gap, without excitons, local fields, phonons or spin–orbit coupling", "program": "dft", "known_error": "We have no test on magnets, and in our tests on 54 other crystals with direct gaps over 1.2 eV, it missed the refractive index measured below the gap by 3% on average."}, "notes": ["Spin–orbit coupling, which is left out, splits a partly filled f shell, and may change the gap and this spectrum markedly.", "The onsets share the error of HSE06's gap. We have no test on such magnets, and in our tests on four magnetic dioxides of actinides HSE06 missed the measured gap by 0.3 eV on average.", "The remaining notes are on the crystal's structure and ground state.", "A partly filled 5f shell has several states in r²SCAN, and a calculation can end in one that is up to 0.1 eV per atom above the lowest, with another gap and another ranking of the magnetic orders.", "r²SCAN puts the filled 5f levels of plutonium too high and the empty ones too low, so the real gap may be much wider than r²SCAN's, as it was by 1.5 to 2 eV in our tests of three dioxides.", "With spin–orbit coupling a gap in r²SCAN is usually too narrow, so it needn't be nearer the real one than the gap without.", "r²SCAN can choose the wrong magnetic order, or give one to a crystal that really has none."], "caution": "Some of these results are doubtful; see the notes after them.", "structure": {"cell": {"a": 5.944, "b": 3.381, "c": 6.454, "beta": 107.37}, "sites": [["K", "1a", 0, 0, 0], ["K", "1e", 0.5, 0.5, 0], ["Sc", "1f", 0, 0.5, 0.5], ["Pu", "1g", 0.5, 0, 0.5], ["O", "2m", 0.2102, 0, 0.6803], ["O", "2n", 0.2453, 0.5, 0.3125]], "relaxed_in": "r²SCAN", "starting_structure": "a calculated one from the Alexandria database"}, "values": {"refractive_index_at_long_wavelengths": 2.0, "electronic_permittivity": 3.98, "refractive_index_at_589_nm": 2.14, "refractive_index_at_589_nm_by_polarisation": {"perpendicular to the ab plane": 1.95, "along a": 2.17, "along b": 2.28}, "birefringence_at_long_wavelengths": 0.204, "birefringence_at_589_nm": 0.335, "abbe_number": null, "onset_of_direct_absorption_at_1_per_μm_eV": 2.4, "onset_above_band_gap_eV": 0.03, "onset_of_direct_absorption_at_10_per_μm_eV": 3.03, "direct_absorption_at_589_nm_per_μm": 0, "efficiency_of_an_ideal_solar_cell_0.5_μm_thick_by_direct_absorption_percent": 14.3}, "ground_state": {"method": "r²SCAN", "program": "dft", "energy_above_hull_meV_per_atom": 40, "magnetic_order": "antiferromagnetic"}, "notes_on_the_results": {"notes": ["Every transition is moved up by 1.53 eV, which makes the least direct gap 2.37 eV, as in HSE06. That is also its band gap.", "The transition across r²SCAN's least direct gap is forbidden or nearly so: its Kane energy 2|p|²/m is under 0.01 eV. No transition at that point up to 3.0 eV higher has a mean Kane energy of 1 eV.", "The polarisations' onsets lie close together: their spread, from where one reaches 1 per μm to where all do, is 0.04 eV.", "Up to 9 eV, the mean ε₂, smoothed by 0.1 eV, has peaks of 1.8 at 4.1 eV and 3.5 at 7.7 eV.", "The mean index rises by 0.2371 from 656 to 486 nm, for an Abbe number of 4.8, which doesn't count, since the crystal absorbs at or near those wavelengths.", "Sunlight (AM1.5G) offers 7.9 mA/cm² above the band gap of 2.37 eV, of which a film 500 nm thick on a mirror, with no reflection at its front, absorbs 7.5. With only the radiative loss of a perfect absorber with that gap, a film's efficiency would be 14.3%. That is as uncertain as the absorption near the edge.", "The shift exceeds the gap that it corrects, so the strength of the absorption near the edge is uncertain. Where that absorption is strong, the index is uncertain too, even at long wavelengths. In a magnet one shift for all transitions is crude, and those within an ion's own shell, which colour many such crystals, are missing. With Pu, spin–orbit coupling could lower the edge by anything from almost nothing to about 1.2 eV, and no value from this spectrum is corrected for that. If p, d or f levels of Pu form a band edge, spin–orbit coupling mixes them, which can brighten a weak or forbidden transition, though not one that parity forbids. r²SCAN misplaces the f levels of Pu, so the transitions from or to them are unreliable.", "The remaining notes are on the crystal's structure and ground state.", "The ground state's moments on plutonium are the spins alone, without the orbital moments that spin–orbit coupling brings. The real moments on plutonium, and their order, may be quite different, or they may vanish.", "The ground state's band edges weren't searched for again with spin–orbit coupling, so its gap with that may be too wide."]}, "run_times": {"this_property": ["HSE06 single point with band energies, with its SCF unconverged, 2 runs (32 atoms, 24 k-points, bands at 4 k-points, spin-polarised): 1.8 to 3.1 min each on 32 vCPUs (AMD EPYC).", "PBEsol+U single point, 4 runs (32 atoms, 9 k-points, spin-polarised): 25 to 82 s each on 4 vCPUs (Intel Xeon), summing to 3.6 min.", "PBEsol+U search for the lowest filling of the orbitals (32 atoms, 9 k-points, spin-polarised, light settings): 5.6 min on 4 vCPUs (Intel Xeon).", "HSE06 single point with band energies (32 atoms, 24 k-points, bands at 4 k-points, spin-polarised): 10 min on 32 vCPUs (Intel Xeon).", "r²SCAN single point with independent-particle optics, 2 runs (32 atoms, 96 k-points, spin-polarised): 2.6 min (1 k-point for the optics, 110 empty bands) and 73 min (171 empty bands, k·p interpolation between the k-points) on 16 vCPUs (Intel Xeon).", "Together these used 29 vCPU-hours."]}}